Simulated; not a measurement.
{"formula": "CaFe2Ni3", "space_group": "P6/mmm", "property": "magnetic moments under pressure", "method": {"name": "r²SCAN, from cells of slightly less and more volume with the shape and atoms relaxed, at 0 K", "program": "dft", "known_error": "In our tests of r²SCAN on three strongly magnetic metals, the net moment's fall with pressure was within 12% of the measured one in two of them, but three times too small in YFe₂, and in 29 crystals whose d ln m/d ln V was 1 or more, another meta-GGA found no magnetic order in half, and typically differed by a factor of two in the rest."}, "notes": ["The remaining notes are on the crystal's structure and ground state.", "r²SCAN puts the magnetic metals Cr, Fe and Co too low in energy beside many of their compounds, so one that has been made can seem unstable, most of all where that element is among its competing phases.", "r²SCAN can give a metal moments that are too large, or that the real one lacks, and can choose the wrong order."], "values": {"log_moment_slope_with_log_volume": 0.42, "hydrostatic_bulk_modulus_GPa": 125}, "structure": {"cell": {"a": 5.076, "c": 3.816}, "sites": [["Ca", "1a", 0, 0, 0], ["Fe", "2c", "1/3", "2/3", 0], ["Ni", "3g", 0.5, 0, 0.5]], "relaxed_in": "r²SCAN", "starting_structure": "a calculated one from the Alexandria database"}, "ground_state": {"method": "r²SCAN", "program": "dft", "energy_above_hull_meV_per_atom": 31, "magnetic_order": "ferromagnetic"}, "notes_on_the_results": {"notes": ["With 2% less and more volume (steps of 0.02 in ln V), and the shape and atoms relaxed, in the same magnetic order, the pressure changes by +2.61 and −2.38 GPa, which is a bulk modulus of 125 GPa. Each 1% of volume changes a by 0.41% and c by 0.18%.", "The integral of the spin density's size, which is 1.57 μB per atom, changes by −0.85% when squeezed and by +0.85% when stretched, so d ln m/d ln V is 0.42. The net moment changes by −0.041 and +0.041 μB per formula unit."]}, "run_times": {"this_property": ["r²SCAN relaxation in a fixed cell, 5 runs (6 atoms, 1,300 k-points, spin-polarised, 1 step): 9 to 19 s each on 16 vCPUs (Intel Xeon), summing to 64 s."]}}